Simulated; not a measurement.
{"formula": "Fe2TiAl", "space_group": "P4/mmm", "property": "magnetic ground state among collinear orders", "method": {"name": "r²SCAN", "program": "dft", "known_error": "On metals of V to Ni other than oxides and halides in our tests, it told rightly whether a magnet has a net moment or is an antiferromagnet in 82 of 96, made strong magnets' net moments 14% too large on average, and gave moments to 13 of 22 that have no magnetic order. Its competing phases and elements may have used any of our builds. Put on one zero, their energies agreed within 0.13 meV per atom in nine of ten, but about one magnetic run in fifty ended in another state."}, "notes": ["The moments are spins alone, and a site's is that within a sphere whose radius is about 0.4 of its atom's shortest bond.", "The polarisation is averaged over about 0.1 eV.", "Moments that are too large can reverse the polarisation's sign, as they do in iron.", "r²SCAN puts the magnetic metals Cr, Fe and Co too low in energy beside many of their compounds, so one that has been made can seem unstable, most of all where that element is among its competing phases.", "In our tests r²SCAN made most magnetic metals' net moments too large, a few by over half. A weak moment can be several times too large, and even a large one may not be real."], "caution": "Some of these results are doubtful; see the notes after them.", "values": {"magnetic_order": "ferrimagnetic", "kind_of_order_is_decided_in_this_method": true, "net_moment_μB_per_formula_unit": 2.66, "magnetisation_T": 0.59, "site_moments_μB": {"Fe": 2.08, "Ti": -0.85, "Al": -0.1}, "spin_polarisation_at_fermi_level_percent": 2, "list_of_orders": [{"order": "the ground state's order (spins opposed in none of the Fe–Fe pairs at 2.61 Å, all of the Fe–Ti pairs at 2.62 Å and none of the Fe–Fe pairs at 3.08 Å)", "energy_meV_per_magnetic_atom": 0}, {"order": "spins opposed in all of the Fe–Fe pairs at 2.61 Å, all of the Fe–Ti pairs at 2.62 Å and none of the Fe–Fe pairs at 3.08 Å", "energy_meV_per_magnetic_atom": 68}, {"order": "spins opposed in all of the Fe–Fe pairs at 2.61 Å and none at 3.08 Å (no moment on Ti)", "energy_meV_per_magnetic_atom": 164}]}, "measured": ["Measured on Fe2TiAl (phase not stated): saturation moment per atom 0.0275 μB (4.2 K)."], "structure": {"cell": {"a": 3.083, "c": 5.516}, "sites": [["Fe", "2g", 0, 0, 0.2631], ["Ti", "1c", 0.5, 0.5, 0], ["Al", "1d", 0.5, 0.5, 0.5]], "relaxed_in": "r²SCAN", "starting_structure": "a calculated one from the Open Quantum Materials Database"}, "ground_state": {"method": "r²SCAN", "program": "dft", "energy_above_hull_meV_per_atom": 89}, "notes_on_the_results": {"notes": ["By their coarse meshes of k-points, the list's energies can be several meV off.", "Another structure of this formula, one from the Materials Project in space group Fm-3m, lies 46 meV per atom below the crystal.", "This is the lowest state found from 28 collinear starts. The list's distances and energies, per Fe, are from rougher runs with fewer k-points, on one structure close to the final one. With the two compared states relaxed and with the full k-points, this state lies 53 meV per Fe below parallel spins. The list leaves out further states, from +173 up.", "In the relaxed state with parallel spins, an ion's moment is under half of its size here, so that difference isn't a coupling of the spins."]}}